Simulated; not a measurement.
{"material": "amorphous Si₇₈Al₂₂ oxynitride with 62% N", "family": "silicate glasses and oxynitrides", "design": {"base": "Si", "second": "Al", "second_percent": 22, "third": null, "third_percent": 0, "fourth": null, "fourth_percent": 0, "nitrogen": 62}, "nominal_atomic_percent": {"Al": 9.01, "N": 36.62, "O": 22.44, "Si": 31.93}, "method": "One cell of this glass, which learned potentials quenched from the melt and DFT then relaxed. One cell's values scatter about the glass's. Springs kept the hot anions from pairing. So fast a quench leaves more disorder than a real glass has, and the composition may really crystallise or unmix. VASP then calculated the cells in r²SCAN+rVV10 at one k-point, without spin. A cell counts as relaxed if no force is over 0.15 eV/Å. A learned potential proposes how the ions follow a strain or a field, and directions in which it slides are pinned. That can leave one cell's modulus a fifth too high. The moduli are Voigt's averages, an upper bound. Neighbours are counted within 1.32 times the cation's usual distance to its three nearest anions, and their means are over the cations. The mean bond length averages each kind of bond's median. The formation energy is from the elements' crystals and molecules, whose runs had their own cutoff and k-meshes, with no correction. The electrons' responses are plain r²SCAN's. The spectrum is of independent electrons on a finer mesh, with the empty bands raised by HSE06's shift. Tauc's line is fitted where α is 30,000 to 200,000 per cm, and no gap is given where it ends well below the cells' lowest transitions. The index is at 633 nm, from ε∞ in a finite field, with that spectrum's dispersion.", "check_against_measurements": {"summary": "Against measurements on dense films and bulk glasses of oxides and oxynitrides, this method's mean error, and its root-mean-square error in a change, were: density 1% low and 5% (45 cases); Young's modulus 18% low and 21% (29 cases); index 1% high and 3% (34 cases); dielectric constant κ 3% low and 37% (76 cases); Tauc gap 13% low and 23% (31 cases, and 1 with no value). Over amorphous materials of all sorts, they were 1% high and 2% for 50 bond lengths, and 1% high and 13% for 53 coordination numbers. No formation energy or thermal conductivity was compared.", "properties": {"density": {"bar": "met", "least_change_taken_as_resolved": "12%"}, "Young's modulus": {"bar": "missed, with an error in a change of 21% (23% among films), against a bar of 11% and 64% for predicting no change", "least_change_taken_as_resolved": "26%"}, "refractive index": {"bar": "missed, with an error in a change of 4.1% among films, against a bar of 3.5% and 19% for predicting no change", "least_change_taken_as_resolved": "7%"}, "dielectric constant κ": {"bar": "missed, with an error in a change of 37% (45% among films), against a bar of 15% and 90% for predicting no change", "least_change_taken_as_resolved": "45%"}, "Tauc gap": {"bar": "missed, with an error in a change of 23%, against a bar of 9% and 39% for predicting no change", "least_change_taken_as_resolved": "26%"}, "mean bond length": {"bar": "missed, with an error in a change of 2.7% among films, against a bar of 2% and 22% for predicting no change", "least_change_taken_as_resolved": "4%"}, "mean coordination number": {"bar": "missed, with an error in a change of 13% (15% among films), against a bar of 10% and 69% for predicting no change", "least_change_taken_as_resolved": "17%"}}}, "atoms_in_the_cell": {"Al": 9, "N": 35, "O": 23, "Si": 31}, "density_g_per_cm3": 2.927, "youngs_modulus_gpa": 168.451, "mean_coordination": 4.025, "mean_bond_length_angstrom": 1.737, "formation_energy_ev_per_atom": -1.776, "bulk_modulus_gpa": 112.839, "shear_modulus_gpa": 67.316, "failures": [], "structure_from_the_learned_potential": {"cubic_cell_side_angstrom": 10.441, "positions_angstrom": {"Al": [[7.67, 10.222, 8.893], [4.541, 9.123, 2.83], [4.703, 8.138, 6.579], [2.405, 9.767, 6.784], [9.305, 3.684, 7.056], [8.879, 8.844, 2.52], [2.258, 1.774, 4.396], [9.54, 8.18, 7.009], [3.907, 5.063, 6.278]], "N": [[2.968, 3.755, 7.304], [9.412, 7.251, 8.644], [5.632, 8.205, 1.645], [6.355, 0.775, 8.124], [7.431, 3.369, 7.544], [9.288, 0.15, 2.212], [1.769, 6.161, 9.077], [8.137, 7.252, 1.735], [2.95, 8.204, 2.917], [6.356, 6.786, 3.974], [6.416, 2.018, 2.411], [6.92, 8.553, 9.453], [1.87, 5.757, 6.383], [4.616, 6.464, 7.224], [4.678, 9.973, 10.026], [10.283, 2.385, 0.678], [1.995, 8.6, 0.174], [1.479, 6.365, 4.112], [0.045, 4.557, 8.207], [9.807, 4.551, 5.409], [3.781, 2.302, 3.51], [1.918, 3.599, 4.553], [4.608, 2.309, 0.319], [5.29, 10.362, 4.063], [5.013, 4.279, 8.981], [6.295, 8.73, 5.988], [3.757, 1.569, 8.441], [4.381, 7.113, 9.879], [9.604, 2.61, 3.407], [1.709, 3.463, 1.927], [6.879, 5.842, 9.034], [2.214, 0.911, 0.266], [3.868, 5.187, 3.064], [0.035, 7.857, 2.236], [7.416, 1.041, 5.697]], "O": [[8.588, 7.283, 5.843], [7.356, 4.281, 4.115], [2.35, 3.441, 9.805], [4.132, 9.622, 7.422], [2.179, 6.486, 1.334], [5.038, 2.254, 6.284], [7.142, 3.407, 10.393], [7.786, 9.057, 4.051], [4.175, 0.238, 2.012], [9.67, 4.898, 2.583], [1.601, 9.939, 8.28], [8.051, 0.772, 10.272], [2.6, 1.056, 6.032], [1.211, 0.803, 3.448], [9.782, 0.181, 4.963], [8.897, 9.872, 7.408], [0.697, 8.366, 6.251], [6.204, 5.278, 2.086], [5.14, 4.624, 5.174], [10.019, 5.756, 0.307], [9.728, 1.973, 6.914], [3.029, 8.314, 5.762], [10.31, 10.243, 10.164]], "Si": [[5.863, 5.092, 3.803], [1.731, 7.281, 5.576], [4.826, 0.24, 8.483], [1.024, 4.909, 5.056], [3.89, 3.049, 9.338], [6.752, 4.095, 8.939], [7.273, 7.719, 5.039], [1.437, 10.041, 9.863], [6.634, 10.093, 4.993], [6.56, 6.887, 2.234], [2.685, 7.061, 10.181], [2.819, 6.464, 2.987], [2.967, 3.746, 3.164], [5.421, 8.465, 10.419], [6.55, 1.977, 6.908], [9.623, 6.448, 1.725], [1.634, 8.15, 1.789], [5.109, 6.002, 8.751], [9.01, 0.713, 6.277], [7.826, 7.185, 9.19], [3.894, 0.737, 0.506], [1.722, 4.848, 7.876], [1.581, 2.501, 0.486], [6.147, 2.641, 0.958], [8.915, 4.047, 4.061], [9.431, 0.835, 0.649], [3.522, 2.197, 6.908], [0.0, 3.353, 2.114], [0.017, 5.964, 9.192], [5.065, 1.325, 3.105], [10.04, 0.931, 3.517]]}}, "structure_relaxed_by_dft": {"cubic_cell_side_angstrom": 10.38, "positions_angstrom": {"Al": [[7.589, 10.147, 8.906], [4.375, 9.092, 2.87], [4.677, 8.082, 6.52], [2.351, 9.719, 6.69], [9.264, 3.636, 7.059], [8.729, 8.828, 2.397], [2.324, 1.797, 4.318], [9.535, 8.151, 7.206], [3.905, 5.086, 6.215]], "N": [[2.959, 3.765, 7.18], [9.361, 7.234, 8.844], [5.562, 8.133, 1.759], [6.306, 0.757, 8.1], [7.416, 3.357, 7.539], [9.313, 0.14, 2.154], [1.759, 6.145, 8.998], [7.978, 7.036, 1.22], [2.746, 8.243, 2.841], [6.888, 6.606, 3.88], [6.502, 1.733, 2.323], [6.876, 8.548, 9.556], [1.891, 5.758, 6.315], [4.597, 6.441, 7.227], [4.557, 9.864, 9.965], [10.164, 2.446, 0.606], [1.809, 8.614, 0.089], [1.296, 6.403, 4.087], [0.078, 4.519, 8.155], [9.759, 4.502, 5.417], [3.826, 2.39, 3.411], [1.891, 3.598, 4.461], [4.753, 2.138, 0.268], [5.169, 10.328, 4.078], [5.025, 4.254, 8.942], [6.269, 8.614, 5.856], [3.731, 1.568, 8.374], [4.323, 7.078, 9.89], [9.628, 2.543, 3.373], [1.671, 3.466, 1.864], [6.864, 5.854, 9.11], [2.124, 0.946, 0.24], [3.663, 5.295, 2.941], [10.221, 7.771, 2.141], [7.379, 1.009, 5.677]], "O": [[8.691, 7.339, 5.924], [7.358, 3.924, 4.18], [2.45, 3.453, 9.754], [4.08, 9.549, 7.352], [1.988, 6.534, 1.268], [5.047, 2.303, 6.241], [7.177, 3.38, 10.366], [7.772, 9.036, 3.956], [4.069, 0.235, 2.006], [9.521, 4.84, 2.597], [1.528, 10.035, 8.163], [7.776, 0.918, 10.373], [2.627, 1.072, 5.951], [1.286, 0.748, 3.427], [9.76, 0.139, 4.953], [8.823, 9.827, 7.458], [0.757, 8.376, 6.362], [6.106, 5.161, 2.186], [5.116, 4.775, 5.034], [10.029, 5.499, 0.331], [9.694, 1.93, 6.898], [3.029, 8.264, 5.641], [10.064, 10.322, 9.956]], "Si": [[6.171, 5.008, 3.871], [1.681, 7.278, 5.538], [4.761, 0.218, 8.432], [1.017, 4.897, 5.016], [3.992, 2.988, 9.348], [6.764, 4.118, 8.959], [7.428, 7.702, 5.03], [1.305, 10.076, 9.731], [6.556, 10.04, 4.932], [6.512, 6.768, 2.178], [2.613, 7.078, 10.1], [2.607, 6.501, 2.934], [2.948, 3.813, 3.077], [5.354, 8.422, 0.053], [6.532, 1.977, 6.892], [9.508, 6.301, 1.632], [1.45, 8.169, 1.706], [5.114, 5.988, 8.753], [8.966, 0.671, 6.264], [7.829, 7.141, 9.668], [3.813, 0.709, 0.492], [1.748, 4.838, 7.804], [1.549, 2.555, 0.418], [6.443, 2.138, 0.75], [8.939, 3.911, 4.094], [9.32, 0.935, 0.654], [3.518, 2.215, 6.853], [10.372, 3.348, 2.069], [0.028, 5.897, 9.165], [5.06, 1.327, 3.03], [10.061, 0.872, 3.506]]}}, "run_times": ["melt and quench on the learned potential PET-MAD-S 1.6 (with VASP's single points, to correct its pressure), 6 runs (98 to 103 atoms): 5,755 to 8,914 s each on 4 vCPUs (AMD EPYC).", "r²SCAN+rVV10 relaxation in VASP, 6 runs (98 to 103 atoms): 141 to 464 s each on 16 vCPUs (AMD EPYC, Intel Xeon).", "r²SCAN response to a field in VASP, 4 runs (100 to 103 atoms): 812 to 1,146 s each on 16 vCPUs (AMD EPYC).", "r²SCAN+rVV10 force constants in VASP, 4 runs (100 to 103 atoms): 398 to 527 s each on 16 vCPUs (AMD EPYC, Intel Xeon).", "r²SCAN+rVV10 elastic constants in VASP, 6 runs (98 to 103 atoms): 512 to 840 s each on 16 vCPUs (AMD EPYC, Intel Xeon).", "HSE06 levels in VASP, 4 runs (100 to 103 atoms): 141 to 181 s each on 16 vCPUs (AMD EPYC).", "r²SCAN optical spectrum in VASP, 4 runs (100 to 103 atoms): 244 to 407 s each on 16 vCPUs (AMD EPYC, Intel Xeon)."]}